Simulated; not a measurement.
{"material": "amorphous Ti₀.₅Y₀.₅O₁.₂₇N₀.₃₂ on 4H-SiC", "family": "amorphous insulators on GaN and silicon carbide", "design": {"channel": "4H-SiC", "host": "Y", "guest": "Ti", "share": 0.5, "nitrogen": 0.2}, "what": "one cell of amorphous Ti₀.₅Y₀.₅O₁.₂₇N₀.₃₂", "formula": "Ti20Y20N12O52", "method": "Quenched from the melt with the learned potential PET-MAD, which also gave the vibrations, and relaxed with its cell in r²SCAN (our DFT code). The gap with vibrations is from one snapshot, so its difference from the gap at rest is noisy. A gap is at Γ. It passes over one filled level for every 20 anions, and up to as many empty ones that are spread over fewer than ten atoms. The optical permittivity is from r²SCAN in VASP.", "check_against_measurements": {"summary": "Barriers for holes were compared with 18 photoemission values from three groups, mostly of simple oxides on GaN. A change of insulator within one group's values was 0.63 eV off, against 1.03 eV for predicting no change, but among the metal oxides alone it was hardly better than predicting no change. Barriers for electrons failed the same check (1.6 eV off, no better than no change), and oxynitrides, the interface's own dipole and the other properties are unchecked.", "properties": {"barrier for holes": {"bar": "missed, with an error in a change of 0.63 eV, where 0.5 was allowed and predicting no change gives 1.03", "least_change_taken_as_resolved": "0.65 eV"}}, "failed": {"barrier for electrons": "an error in a change of 1.63 eV, against a bar of 0.50 and 1.60 for predicting no change"}}, "known_limit": "Against 12 measured cases on GaN and SiC, ten of this method's conduction edges were within about 0.8 eV, as often high as low. MgO's was about 3 eV too low, and that of an oxide of Al and Ti 1.5 eV too high. So a change in the barrier for electrons between insulators was no better than predicting none.", "caveats": ["By our own rule, a cell is partly crystallised if its cations' strongest Bragg peak is over half a perfect crystal's. Glassy ones have 0.15 to 0.4 of it, and some lie between.", "The hybrid's gaps of these glasses can miss those of real films by about 2 eV either way. Silica's is 9.9 eV against a measured 8.9 (Afanas'ev and Stesmans, 2000), and MgO's barriers on GaN are 2.3 eV for holes and 0.1 for electrons, against a measured 1.2 and 2.8 (Supardan and colleagues, 2019)."], "quench_ps": 13.8, "partly_crystallised": false, "density_g_cm3": 4.648, "optical_permittivity_zz": 4.927, "gap_ev": {"r2scan": 2.978, "hse06": 3.856, "dielectric_dependent_pbe0": 4.214, "dielectric_dependent_pbe0_with_vibrations": 4.318}, "cations": {"Ti": {"anions_around": 5.3, "median_bond_angstrom": 1.941}, "Y": {"anions_around": 7.15, "median_bond_angstrom": 2.344}}, "largest_force_left_ev_angstrom": 0.033, "structure_from_learned_potential": {"lattice_angstrom": [[11.117, 0.0, 0.0], [0.0, 11.117, 0.0], [0.0, 0.0, 11.117]], "sites_fractional": [["Ti", 0.2085, 0.2787, 0.2258], ["O", 0.0088, 0.6294, 0.5015], ["O", 0.6951, 0.386, 0.525], ["Ti", 0.7262, 0.0064, 0.1956], ["Y", 0.358, 0.726, 0.4769], ["N", 0.2885, 0.5063, 0.8513], ["O", 0.4609, 0.9518, 0.8827], ["Y", 0.6701, 0.3779, 0.0216], ["O", 0.5641, 0.2112, 0.9446], ["O", 0.7224, 0.9015, 0.3173], ["O", 0.1707, 0.2292, 0.9396], ["Y", 0.354, 0.3563, 0.99], ["O", 0.7005, 0.7334, 0.0317], ["N", 0.0106, 0.4177, 0.8198], ["Y", 0.4197, 0.5313, 0.2492], ["Ti", 0.1671, 0.0659, 0.9536], ["Y", 0.3749, 0.0619, 0.7233], ["O", 0.2453, 0.8506, 0.344], ["Ti", 0.2258, 0.8261, 0.1783], ["Y", 0.0175, 0.2374, 0.4237], ["O", 0.0067, 0.069, 0.9766], ["Ti", 0.1235, 0.5066, 0.4466], ["Ti", 0.5285, 0.31, 0.7766], ["O", 0.3935, 0.136, 0.5432], ["N", 0.8525, 0.9164, 0.579], ["O", 0.8536, 0.9272, 0.1151], ["O", 0.8864, 0.3253, 0.0121], ["Y", 0.2411, 0.0211, 0.4484], ["O", 0.0254, 0.504, 0.293], ["O", 0.093, 0.6502, 0.7378], ["O", 0.6807, 0.5876, 0.4178], ["O", 0.039, 0.2694, 0.1878], ["Ti", 0.5894, 0.5132, 0.5428], ["Ti", 0.9112, 0.5072, 0.9344], ["O", 0.5085, 0.4293, 0.1163], ["Y", 0.0097, 0.0536, 0.1856], ["N", 0.9179, 0.1827, 0.7732], ["O", 0.7403, 0.7799, 0.7779], ["Y", 0.9158, 0.7374, 0.6692], ["Ti", 0.9932, 0.2545, 0.8969], ["O", 0.9918, 0.9722, 0.3681], ["Ti", 0.463, 0.1706, 0.2536], ["Ti", 0.1524, 0.5005, 0.7548], ["Y", 0.3492, 0.3275, 0.522], ["Y", 0.2014, 0.8102, 0.7302], ["O", 0.3623, 0.6884, 0.6795], ["Ti", 0.5762, 0.0469, 0.9506], ["N", 0.2218, 0.6064, 0.36], ["O", 0.5912, 0.9601, 0.0921], ["Y", 0.8613, 0.8919, 0.9175], ["Y", 0.8739, 0.6941, 0.1407], ["Ti", 0.6528, 0.7455, 0.365], ["Y", 0.5445, 0.8039, 0.705], ["O", 0.2033, 0.0024, 0.8049], ["O", 0.4757, 0.4135, 0.6524], ["O", 0.5912, 0.6108, 0.6704], ["O", 0.2024, 0.3506, 0.3834], ["N", 0.5506, 0.816, 0.4822], ["N", 0.0765, 0.7513, 0.1859], ["O", 0.2025, 0.4593, 0.5956], ["O", 0.6727, 0.2591, 0.7225], ["O", 0.1626, 0.1292, 0.3028], ["N", 0.3135, 0.6933, 0.1346], ["O", 0.1176, 0.8648, 0.567], ["N", 0.7585, 0.4914, 0.864], ["O", 0.85, 0.6968, 0.3409], ["O", 0.0294, 0.5286, 0.0754], ["Y", 0.8423, 0.3701, 0.6775], ["O", 0.4476, 0.5366, 0.452], ["O", 0.8339, 0.1149, 0.265], ["Y", 0.7363, 0.0824, 0.6761], ["Y", 0.0471, 0.7845, 0.3909], ["O", 0.7161, 0.0191, 0.8743], ["O", 0.2515, 0.4396, 0.1562], ["O", 0.4318, 0.0292, 0.3421], ["O", 0.3527, 0.9062, 0.5895], ["O", 0.8067, 0.5089, 0.1098], ["O", 0.2004, 0.9717, 0.0863], ["O", 0.8979, 0.6781, 0.9282], ["O", 0.1375, 0.1495, 0.5562], ["O", 0.3819, 0.2405, 0.7941], ["O", 0.5577, 0.0002, 0.6644], ["Ti", 0.8375, 0.0037, 0.4411], ["Ti", 0.515, 0.9898, 0.4911], ["O", 0.0018, 0.8761, 0.7893], ["N", 0.3401, 0.2105, 0.1471], ["O", 0.9612, 0.4081, 0.5074], ["N", 0.8632, 0.1559, 0.5173], ["Ti", 0.4334, 0.5649, 0.7852], ["O", 0.622, 0.1635, 0.2037], ["Ti", 0.8579, 0.543, 0.4503], ["Ti", 0.6973, 0.6538, 0.8815], ["Y", 0.5061, 0.774, 0.0581], ["Ti", 0.9335, 0.4083, 0.178], ["N", 0.5205, 0.6793, 0.8809], ["O", 0.4799, 0.2933, 0.3623], ["O", 0.5468, 0.7043, 0.2476], ["O", 0.835, 0.3756, 0.3051], ["Ti", 0.1521, 0.5882, 0.1863], ["O", 0.6542, 0.0708, 0.4647], ["O", 0.8201, 0.5703, 0.6048], ["Y", 0.0165, 0.0368, 0.6598], ["Y", 0.7034, 0.2506, 0.3817], ["O", 0.5196, 0.4316, 0.8827]]}, "structure_after_r2scan": {"lattice_angstrom": [[10.918, 0.202, 0.015], [0.202, 10.936, -0.529], [0.015, -0.529, 11.208]], "sites_fractional": [["Ti", 0.2062, 0.2734, 0.2092], ["O", 0.9864, 0.6128, 0.4939], ["O", 0.6382, 0.3655, 0.5616], ["Ti", 0.7141, 0.0091, 0.2056], ["Y", 0.3413, 0.744, 0.4848], ["N", 0.2609, 0.5473, 0.828], ["O", 0.4355, 0.0044, 0.8721], ["Y", 0.6816, 0.3938, 0.9849], ["O", 0.551, 0.2302, 0.9787], ["O", 0.705, 0.8722, 0.2818], ["O", 0.1914, 0.1816, 0.9188], ["Y", 0.3772, 0.3471, 0.9881], ["O", 0.6797, 0.7355, 0.0362], ["N", 0.0119, 0.3652, 0.8077], ["Y", 0.4249, 0.5255, 0.2529], ["Ti", 0.2272, 0.0203, 0.9652], ["Y", 0.3392, 0.092, 0.7124], ["O", 0.2453, 0.8551, 0.3327], ["Ti", 0.2116, 0.8154, 0.1691], ["Y", 0.0594, 0.2446, 0.492], ["O", 0.0818, 0.9826, 0.032], ["Ti", 0.1154, 0.5056, 0.4228], ["Ti", 0.531, 0.3389, 0.7345], ["O", 0.418, 0.1715, 0.5443], ["N", 0.8762, 0.8971, 0.559], ["O", 0.8448, 0.949, 0.1145], ["O", 0.8702, 0.299, 0.0122], ["Y", 0.2716, 0.0341, 0.4223], ["O", 0.0215, 0.4867, 0.2796], ["O", 0.0229, 0.5968, 0.7519], ["O", 0.662, 0.5564, 0.3931], ["O", 0.0528, 0.254, 0.1359], ["Ti", 0.5925, 0.5339, 0.552], ["Ti", 0.9315, 0.5516, 0.9215], ["O", 0.5174, 0.4521, 0.0958], ["Y", 0.0012, 0.0683, 0.2051], ["N", 0.9416, 0.1018, 0.8308], ["O", 0.7318, 0.8006, 0.7927], ["Y", 0.8756, 0.724, 0.6562], ["Ti", 0.0122, 0.2313, 0.9111], ["O", 0.0096, 0.9816, 0.3804], ["Ti", 0.4728, 0.1581, 0.2325], ["Ti", 0.1312, 0.4644, 0.7463], ["Y", 0.3696, 0.3547, 0.4953], ["Y", 0.1743, 0.7489, 0.7606], ["O", 0.3621, 0.7161, 0.682], ["Ti", 0.5599, 0.0662, 0.9633], ["N", 0.2121, 0.6109, 0.3654], ["O", 0.5635, 0.9839, 0.1052], ["Y", 0.8867, 0.9224, 0.9193], ["Y", 0.8469, 0.7321, 0.1489], ["Ti", 0.6455, 0.7375, 0.3667], ["Y", 0.5258, 0.8372, 0.7201], ["O", 0.2124, 0.9511, 0.8094], ["O", 0.4464, 0.4563, 0.6525], ["O", 0.5893, 0.6323, 0.6911], ["O", 0.2116, 0.3531, 0.3727], ["N", 0.5759, 0.8226, 0.4997], ["N", 0.06, 0.7397, 0.1926], ["O", 0.1615, 0.4202, 0.5818], ["O", 0.6936, 0.2832, 0.7709], ["O", 0.1505, 0.1476, 0.3158], ["N", 0.2911, 0.6685, 0.1374], ["O", 0.152, 0.8094, 0.5742], ["N", 0.7792, 0.5273, 0.8475], ["O", 0.8326, 0.6852, 0.3388], ["O", 0.0479, 0.4973, 0.0501], ["Y", 0.8315, 0.3904, 0.6726], ["O", 0.4439, 0.5511, 0.4597], ["O", 0.8289, 0.1102, 0.303], ["Y", 0.7527, 0.0953, 0.7152], ["Y", 0.0407, 0.7842, 0.4063], ["O", 0.7047, 0.0278, 0.8928], ["O", 0.2623, 0.4229, 0.1544], ["O", 0.4575, 0.0416, 0.3396], ["O", 0.3731, 0.9394, 0.5619], ["O", 0.8264, 0.5303, 0.0796], ["O", 0.308, 0.906, 0.0643], ["O", 0.9261, 0.7148, 0.961], ["O", 0.1749, 0.1199, 0.5903], ["O", 0.3996, 0.2671, 0.7888], ["O", 0.5644, 0.0307, 0.673], ["Ti", 0.8575, 0.0271, 0.4652], ["Ti", 0.5379, 0.0071, 0.5074], ["O", 0.9942, 0.8416, 0.7723], ["N", 0.3356, 0.1796, 0.1317], ["O", 0.9034, 0.3768, 0.4725], ["N", 0.9009, 0.1546, 0.5775], ["Ti", 0.4192, 0.5906, 0.7861], ["O", 0.6408, 0.1735, 0.2072], ["Ti", 0.8425, 0.5292, 0.4076], ["Ti", 0.6724, 0.6773, 0.8776], ["Y", 0.4822, 0.7861, 0.0838], ["Ti", 0.9262, 0.4062, 0.1426], ["N", 0.4965, 0.715, 0.8889], ["O", 0.4792, 0.3069, 0.3294], ["O", 0.5158, 0.7085, 0.2653], ["O", 0.8093, 0.3974, 0.2652], ["Ti", 0.145, 0.5803, 0.1775], ["O", 0.679, 0.0855, 0.4749], ["O", 0.7786, 0.5582, 0.5727], ["Y", 0.0412, 0.9956, 0.6669], ["Y", 0.7067, 0.2736, 0.3751], ["O", 0.5234, 0.4547, 0.862]]}, "run_times": ["r²SCAN and HSE06 on the channel's crystal in our DFT code (8 atoms): 8 s on 16 vCPUs (Intel Xeon).", "melt, quench and vibrations of the glass with PET-MAD, 6 runs (104 atoms): 1,486 to 3,245 s each on 4 vCPUs (AMD EPYC).", "r²SCAN relaxation of the glass in our DFT code, 6 runs (104 atoms): 222 to 560 s each on 16 vCPUs (AMD EPYC).", "levels of the glass in our DFT code, once with HSE06 and twice with dielectric-dependent PBE0, 6 runs (104 atoms): 264 to 636 s each on 16 vCPUs (AMD EPYC, Intel Xeon).", "melt and quench of the insulator on the channel with PET-MAD, 10 runs (277 atoms): 1,412 to 1,787 s each on 16 vCPUs (AMD EPYC).", "r²SCAN relaxation of the stack in our DFT code, 10 runs (373 atoms): 237 to 452 s each on 16 vCPUs (AMD EPYC, Intel Xeon)."]}